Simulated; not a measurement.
{"formula": "Co3S4", "space_group": "Fd-3m", "property": "relaxed structure and ground state", "method": {"name": "r²SCAN-L", "program": "VASP 6.6.1", "in_general": "The crystal is relaxed with density functional theory in VASP, a plane-wave PAW code, using r²SCAN-L, a meta-GGA functional that takes the density's Laplacian in place of the orbitals' kinetic energy, with spin. DFT starts from a learned potential's guess (PET-MAD or PET-OMat) where that lies near the starting structure, and from the starting structure too where the guess goes far. A few collinear magnetic orders are tried wherever a moment survives, and the relaxation keeps the starting symmetry unless such an order lowers it. All this is at 0 K, for perfectly ordered crystals, without zero-point energy, spin–orbit coupling, a Hubbard U or long-range dispersion forces. VASP gives the energies, forces and stresses, and our own optimiser moves the atoms and the cell, with the stress corrected for the finite cutoff. With moments it converges badly in VASP at these settings. In our tests on 16 small magnets a tenth of its runs failed, and only four crystals had a result after four or more hours on 16 CPUs. Four elements that it doesn't take here converged in it to energies that seem too low by over 0.1 eV per atom, and a compound could do the same.", "caveats": ["In our tests this functional took one or more elements, which it isn't run on, to energies that seem too low by over 0.1 eV per atom. A compound could do the same."]}, "values": {"volume_Å3_per_atom": 15.14, "density_g_per_cm3": 4.78, "formation_energy_eV_per_atom": -0.547, "band_gap_eV": 0.33, "least_direct_gap_eV": 0.4, "magnetic_order": "antiferromagnetic", "net_spin_moment_μB_per_formula_unit": 0.0, "largest_atomic_spin_moment_μB": 1.78}, "structure": {"origin_choice": 2, "cell": {"a": 9.465}, "sites": [["Co", "8a", 0.125, 0.125, 0.125], ["Co", "16d", 0.5, 0.5, 0.5], ["S", "32e", 0.2611, 0.2611, 0.2611]], "relaxed_in": "r²SCAN-L", "starting_structure": "a measured one from the Crystallography Open Database", "before_relaxation": {"space_group": "Fd-3m", "origin_choice": 2, "cell": {"a": 9.401}, "sites": [["Co", "8a", 0.125, 0.125, 0.125], ["Co", "16d", 0.5, 0.5, 0.5], ["S", "32e", 0.26, 0.26, 0.26]]}}, "measured": ["Measured at an unlisted temperature: a = 9.401 Å (Lundqvist and Westgren, Zeitschrift für anorganische und allgemeine Chemie, 1938; COD 1011005). Cells that old were often given in kX units, and so may be 0.2% too short. The relaxed volume is 2.1% larger. In the measured cell, the relaxed fractional coordinates put every atom within 0.02 Å of its measured place."], "notes_on_the_results": {"notes": ["Relaxed Co₃S₄: space group Fd-3m, 14 atoms in the primitive cell, 15.14 Å³ per atom, 4.78 g/cm³", "Neighbours: Co1 has 4 S at 2.23 Å [CoS₄ tetrahedron]. Co2 has 6 S at 2.27 Å [CoS₆ octahedron, angles 85 to 95°]. S has 4 Co (1 at 2.23 and 3 at 2.27 Å). The shortest Co–Co distance is 3.35 Å.", "Formation energy: −0.547 eV per atom, from ferromagnetic fcc Co (space group Fm-3m, not its usual form) and orthorhombic S₈ (space group Fddd).", "Magnetism: antiferromagnetic, with no net moment. Spins are opposed in all of the Co1–Co1 pairs at 4.10 Å. The spins form alternating (100) layers, 2.4 Å apart. The moments within atomic spheres, whose radii are about 0.4 of each atom's shortest bond and so grow with it, are Co1 ±1.78 μB.", "This is the lowest state found from 16 collinear starts. On one structure close to the final one, rougher runs with fewer k-points give the states these energies in meV per magnetic atom, by the share of Co1–Co1 pairs that are opposed: this order (all at 4.10 Å), −165; half at 4.10 Å, −106; parallel, 0. With each relaxed and with the full k-points, this state lies 167 meV per magnetic atom below parallel spins. In the list, the states at −106 and 0 are metals. The atoms that count as magnetic here are 1/3 of the Co.", "Band gap (r²SCAN-L): 0.33 eV, indirect, from L to a point near k = (1, 0.17, 0.08). The least direct gap is 0.40 eV, at W. Here k is in the reciprocal axes of the conventional cell."]}, "run_times": {"this_calculation": ["VASP, r²SCAN-L single point, 17 runs (14 atoms): from 4.0 min (3×3×3 k-mesh, spin-polarised, light settings) to 13 min (5×5×5 k-mesh, spin-polarised, light settings) on 4 vCPUs, summing to 2.2 h.", "VASP, r²SCAN-L single point, 10 runs (spin-polarised): from 2.6 min (14 atoms, 5×5×5 k-mesh, light settings) to 39 min (28 atoms, 64 k-points, light settings) on 16 vCPUs, summing to 2.6 h.", "The learned potential PET-OMat, finite-difference Hessian to precondition DFT's relaxation, 10 runs (14 atoms): 7 to 11 s each on 4 vCPUs, summing to 93 s.", "VASP, r²SCAN-L relaxation, 10 runs (14 atoms, spin-polarised): from 24 min (4×4×4 k-mesh, 3 steps) to 1.9 h (5×5×5 k-mesh, 24 steps) on 16 vCPUs, summing to 9.7 h.", "VASP, r²SCAN-L single point, with its SCF unconverged (14 atoms, 6×6×6 k-mesh, spin-polarised): 71 min on 16 vCPUs (AMD EPYC).", "VASP, check of an input that wasn't run, unfinished: 2 s on 16 vCPUs (AMD EPYC).", "VASP, r²SCAN-L single point with band energies, 2 runs (14 atoms, 5×5×5 k-mesh, bands at 55 k-points, spin-polarised): 22 to 45 min each on 16 vCPUs (Intel Xeon).", "Together these used 244 vCPU-hours."]}}